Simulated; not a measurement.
{"formula": "LiAsF6·H2O", "space_group": "Imma", "property": "dielectric response", "method": {"name": "r²SCAN perturbation theory, at 0 K", "program": "dft", "known_error": "In our tests against measurements, in r²SCAN, electronic permittivities of main-group and closed-shell compounds were typically 4% too high (65 crystals), and static ones under 20 were 4% off (85, mostly measured at room temperature), but no tested crystal was molecular or hydrogen-bonded."}, "notes": ["Harmonic stretches of bonds to H lie several per cent above the real ones.", "Any group that turns in the real crystal, and would add to the static permittivity, is held here in one orientation.", "The indices and the reflectance, at normal incidence, hold well below the gap and above the vibrations, and the polarisability is by Clausius and Mossotti's relation. A single permittivity is a mean over directions, and the single index and the reflectance follow from the mean electronic permittivity. The principal indices are listed lowest first, and the birefringence is their spread.", "Tensors have x along a and y in the plane of a and b, and a Born tensor is that of the atom at its site's listed position, with a row for each direction of the field. An element's sites are numbered in the structure's order.", "The listed frequencies are harmonic, at Γ and transverse, with each degenerate set given once. Stability away from Γ wasn't calculated.", "The remaining notes are on the crystal's structure and ground state.", "The gap of a halide in r²SCAN is typically 25 to 35% too narrow, by our tests."], "structure": {"cell": {"a": 7.406, "b": 10.491, "c": 6.13}, "sites": [["Li", "4c", 0.25, 0.25, 0.25], ["H", "8h", 0, 0.1766, 0.5142], ["As", "4a", 0, 0, 0], ["O", "4e", 0, 0.25, 0.418], ["F", "8h", 0, 0.0293, 0.7221], ["F", "16j", 0.1663, 0.1157, 0.035]], "relaxed_in": "r²SCAN", "starting_structure": "a measured one from the Crystallography Open Database"}, "values": {"static_permittivity": 4.67, "electronic_permittivity": 1.96, "ionic_permittivity": 2.71, "refractive_index": 1.4, "principal_refractive_indices": [1.395, 1.4, 1.406], "birefringence": 0.011, "reflectance_below_the_gap": 0.028, "electronic_polarisability_Å3_per_formula_unit": 6.9, "static_permittivity_tensor": [[5.26, 0, 0], [0, 4.66, 0], [0, 0, 4.08]], "electronic_permittivity_tensor": [[1.95, 0, 0], [0, 1.98, 0], [0, 0, 1.96]], "born_charges_e": [{"site": "Li", "mean": 1.14, "tensor": [[1.12, 0, 0.17], [0, 1.24, 0], [-0.02, 0, 1.07]]}, {"site": "H", "mean": 0.49, "tensor": [[0.45, 0, 0], [0, 0.57, -0.1], [0, -0.13, 0.43]]}, {"site": "As", "mean": 3.9, "tensor": [[3.87, 0, 0], [0, 3.85, 0.03], [0, 0.23, 3.97]]}, {"site": "O", "mean": -0.86, "tensor": [[-0.98, 0, 0], [0, -0.92, 0], [0, 0, -0.67]]}, {"site": "F1", "mean": -0.85, "tensor": [[-0.58, 0, 0], [0, -0.7, 0.19], [0, 0.17, -1.26]]}, {"site": "F2", "mean": -0.87, "tensor": [[-0.94, -0.36, -0.11], [-0.34, -0.98, -0.14], [-0.09, -0.15, -0.68]]}], "infrared_active_frequencies_cm-1": [78, 91, 156, 162, 180, 228, 238, 245, 251, 272, 273, 289, 298, 363, 365, 400, 400, 406, 420, 487, 630, 681, 687, 690, 700, 708, 1648, 3672, 3734], "permittivity_that_each_adds": [0.08, 0.15, 0.14, 0.26, 0.07, 0.05, 0.1, 0.04, 0.0, 0.26, 0.27, 0.1, 0.19, 0.03, 0.17, 0.07, 0.01, 0.17, 0.01, 0.11, 0.23, 0.08, 0.01, 0.09, 0.0, 0.0, 0.01, 0.0, 0.01], "other_optical_frequencies_cm-1": [46, 77, 78, 80, 101, 106, 120, 191, 196, 213, 222, 245, 273, 347, 353, 359, 361, 368, 374, 409, 448, 540, 560, 580, 585, 608, 621, 676, 680, 684, 722, 1650, 3673, 3738], "highest_polar_longitudinal_frequency_cm-1": 3751}, "ground_state": {"method": "r²SCAN", "program": "dft", "energy_above_hull_meV_per_atom": 0, "magnetic_order": "none"}, "notes_on_the_results": {"notes": ["Of the 2.71 that the ions add to the mean permittivity, 0.27 comes from the vibration at 273 cm⁻¹ (kinetic energy 50% Li, 35% F and 11% H), 0.26 from that at 272 cm⁻¹ (45% F and 43% Li) and 0.26 from that at 162 cm⁻¹ (49% O, 26% Li, 11% H and 11% F). The lowest vibration that adds 0.1 or more is at 91 cm⁻¹ (54% F and 39% As), and adds 0.15. The polar vibrations' mean frequency, weighted by what each adds and taken over inverse squares, is 220 cm⁻¹. That leaves out those under 91 cm⁻¹, which together add only 0.08.", "The lowest optical vibration's kinetic energy is 100% F, and the highest one's 93% H.", "The structure's symmetry forbids piezoelectricity."]}, "run_times": {"this_property": ["r²SCAN DFPT Γ-point phonons, permittivity and Born charges with their ground state (22 atoms, 45 k-points, further k-points of its own for the field's response): 22 s on 16 vCPUs (AMD EPYC)."]}}